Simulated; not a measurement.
{"formula": "Si3N4", "space_group": "P31c", "property": "point defect", "of": {"defect": "Ti on Si's site", "site": ["Si", "6c", 0.082, 0.5125, 0]}, "method": {"name": "r²SCAN supercell at one k-point, searched from several starting structures in PBEsol, corrected for its size, and set against HSE06's band edges, with the energies of the states that are stable or nearly so from a larger supercell of 168 atoms", "program": "VASP 6.6.1, with our DFT code for the band edges and the permittivity, and pydefect 0.10.1 for the correction", "known_error": "This sort of defect wasn't checked systematically, but donors' levels deeper than 0.1 eV were 0.4 eV from measured ones on average, and anion vacancies' 0.6 eV; formation energies were 0.5 eV off for Schottky and Frenkel pairs, nearly all in halides, and a like calculation of neutral oxygen vacancies was 0.8 eV off; those tests had no larger supercell."}, "notes": ["Where Ti has a partly filled d or f shell, its levels are less sure, since r²SCAN misplaces such a shell.", "The remaining notes are on the crystal's structure and ground state.", "The gap in r²SCAN is typically 20 to 30% too narrow, by our tests."], "caution": "Some of these results are doubtful; see the notes after them.", "structure": {"cell": {"a": 7.752, "c": 5.62}, "sites": [["Si", "6c", 0.082, 0.5125, 0], ["Si", "6c", 0.0863, 0.8329, 0.2921], ["N", "2a", 0, 0, 0.2927], ["N", "2b", "1/3", "2/3", 0.9444], ["N", "6c", 0.0034, 0.6852, 0.0386], ["N", "6c", 0.0455, 0.3902, 0.2727]], "relaxed_in": "r²SCAN", "starting_structure": "a calculated one from the Materials Project"}, "values": {"host_band_gap_eV": 6.13, "stable_charges": [0, -1, -2], "transition_levels": [{"charges": "0/-1", "above_valence_band_eV": 4.17, "below_conduction_band_eV": 1.97}, {"charges": "-1/-2", "above_valence_band_eV": 5.62, "below_conduction_band_eV": 0.52}], "formation_energy_with_fermi_level_at_valence_band_top_eV": {"0": 1.32, "-1": 5.49, "-2": 11.11}, "formation_energy_with_fermi_level_in_mid_gap_eV": 1.32, "growth_for_these_energies": {"favours_the_defect": "most", "chemical_potentials_from_elements_at_0_K_eV": {"Ti": -2.85, "Si": -1.61}, "in_equilibrium_with": ["N₂ gas at 1000 K and 1 bar", "solid TiN from the Materials Project"]}, "unpaired_electrons": {"0": 0, "-1": 1, "-2": 2}, "capture_of_a_carrier": {"charge_before": -1, "captures": "hole", "zero_phonon_line_eV": 4.17, "relaxation_energy_eV": 0.73, "mean_phonon_energy_meV": 106, "huang_rhys_factor": 6.9, "classical_barrier_to_nonradiative_capture_eV": 4.05, "emission_peak_if_radiative_eV": 3.44, "emission_width_at_300_K_eV": 0.67}}, "ground_state": {"method": "r²SCAN", "program": "our DFT code", "energy_above_hull_meV_per_atom": 0, "magnetic_order": "none"}, "notes_on_the_results": {"notes": ["Charges from +2 to −2 were calculated, in a supercell of 84 atoms whose images lie 9.6 Å apart. There, at one mean-value k-point, away from Γ, VASP relaxed 72 defect structures with PBEsol, and then, with r²SCAN, the best at each charge that the defect held. A relaxation stops, often at its first step in the second functional, once it is predicted to gain under 4 meV more in the first or 8 meV in the second, and that gain is counted. One that runs out of steps may have up to 50 meV left. The size correction (after Kumagai and Oba) uses a static permittivity of 7.6 to 7.8 by axis. Each of two sites of Si had its own search through the charges. The numbers here are for the site Si1, on which the defect costs least in r²SCAN, to within 0.1 eV, in mid-gap.", "Aligned by the mean electrostatic potential, HSE06's valence-band top lies 0.70 eV below r²SCAN's, and its conduction-band bottom 0.10 eV above r²SCAN's, whose gap is 5.33 eV with the supercell's settings. Unless it is said below, a deep level stays put while those edges move, so its depth changes by that edge's shift.", "With r²SCAN, VASP also relaxed the states that are stable or nearly so in a larger supercell, of 168 atoms whose images lie 13.4 Å apart, and corrected them likewise. That changed their energies by −0.02 eV at +1 with the hole trapped, −0.01 eV at 0, −0.04 eV at −1 and −0.09 eV at −2. The results include those changes, while the structures, the relaxation that follows a capture and any other state's energy are the first cell's. Counting from the valence-band top, the first cell alone gave (+1/0) at 0.31 eV; (0/−1) at 4.19 eV; (−1/−2) at 5.67 eV. Not all of that is settled.", "At a charge of 0, it has 4 N at 1.90 Å, where Si had 4 N at 1.74 Å. At a charge of −1, with one unpaired electron and 92% of the atoms' spin on one Ti, it has 4 N at 1.93 to 2.00 Å, where Si had 4 N at 1.74 Å. At a charge of −2, with two unpaired electrons and 90% of the atoms' spin on one Ti, it has 4 N at 1.99 to 2.13 Å, where Si had 4 N at 1.74 Å, and lies 0.3 Å off the site. At a charge of +1 the defect has the localised hole. 38% of its orbital is on one N, with 38% in all on two more N nearby. The first N's 3 bonds to Si, of 1.73 Å, lengthen by 0.05 Å.", "At a charge of −1 the defect can capture a hole from the valence-band top, which frees 4.17 eV. The atoms then move, by 0.9 amu^½ Å in mass-weighted distance, and give 0.73 eV to phonons, so the emission peaks at 3.44 eV. Of that relaxation, 0.24 eV is the correction for the cell's size, mostly for the ions' polarisation beyond it. The motion and its forces are only those within the cell. By the forces that set off that motion, the phonons' mean energy is 106 meV, and so the Huang–Rhys factor is 6.9. That makes the band 0.65 eV wide at half its height in the cold, and 0.67 eV at 300 K. The two states' parabolas cross 4.0 eV up, which is the classical barrier to capture without light. Any error in HSE06's gap passes into these energies. Stiff modes rule the phonons' mean energy, so the Huang–Rhys factor is a lower bound. The hole is taken from its band's edge, though by this method it first traps itself in this crystal, by perhaps 0.29 eV, which would lower the zero-phonon line by as much. In our tests in GaN, this method's emission peaks were 0.15 to 0.9 eV too low.", "The levels on the other site are only for information, and are from r²SCAN's energies in the first supercell, counted from HSE06's valence-band top. On Si2 it costs 0.27 eV more in mid-gap, and has (+1/0) at 0.30 eV; (0/−1) at 4.29 eV; (−1/−3) at 5.74 eV.", "A hole traps itself beside it by 0.31 eV, and in the perfect crystal by perhaps 0.29 eV, so the defect hardly binds it, and the energy and levels at a charge of +1 aren't counted.", "These numbers aren't settled, and are only for information. With the Fermi level at the valence-band top, the formation energy came out at 2.47 eV at a charge of +2 and 1.01 eV at +1. A localised carrier's energy is from an orbital of the distorted cell without it, and moves with its band edge from r²SCAN to HSE06. Counted from the valence-band top, the runs put the level (+1/0) at 0.31 eV.", "N₂ is taken as no richer than at 1000 K and 1 bar, and all else is at 0 K. With the Fermi level less than 0.64 eV below the conduction-band bottom its energy is below zero, so it would form until it had pushed the Fermi level back.", "In GaN, two holes that spread as far over their neighbours as this one still came out about 0.2 eV too deep in the larger supercell. Each charge's spin was chosen in PBEsol, at a k-point that splits degenerate levels, so a higher one may be the true one. An electron that might trap itself beside it wasn't sought. Only the nearest neighbours are listed, so longer bonds may be left out. An element's sites are numbered in the order in which the structure lists them. HSE06 often makes so wide a gap too narrow, by a few tenths of an eV or, in the widest, by over 2 eV, so levels may lie further from one edge or both than is given, and one just inside the true gap may be missed. The edges' error also passes into the formation energies of charged states, and of those with a shallow or localised carrier.", "Another form of this crystal is 3 meV per atom lower, so this one may be unstable to a distortion that this supercell can't hold."]}, "run_times": {"this_property": ["Our DFT code, r²SCAN single point (28 atoms, 36 k-points): 8 s on 4 vCPUs (AMD EPYC).", "Our DFT code, HSE06 single point with band energies (28 atoms, 24 k-points, bands at 1 k-point): 51 s on 16 vCPUs (AMD EPYC).", "Our DFT code, r²SCAN single point with band energies (28 atoms, 80 k-points, bands at 4 k-points): 10 s on 4 vCPUs (AMD EPYC).", "Our DFT code, r²SCAN DFPT Γ-point phonons, permittivity and Born charges with their ground state (28 atoms, 36 k-points, 36-point k-mesh for the density and further k-points of its own for the field's response): 52 s on 16 vCPUs (AMD EPYC).", "pydefect, finite-size charge corrections, 89 runs: 1 to 5 s each on 4 vCPUs, summing to 3.4 min.", "Its runs, timed or not, include those on the perfect crystal, and any on an element, but not those behind its hull of competing phases."]}}